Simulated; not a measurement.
{"formula": "LaInGeS4", "space_group": "P2_1", "property": "point defect", "of": {"defect": "La on Ge's site"}, "method": {"name": "r²SCAN+rVV10 supercell at one k-point, searched from several starting structures in PBEsol, corrected for its size, and set against HSE06's band edges", "program": "VASP 6.6.1, with our DFT code for the band edges and the permittivity, and pydefect 0.10.1 for the correction"}, "notes": ["Charges from +3 to −1 were calculated, in a supercell of 56 atoms whose images lie 11.3 Å apart. There, at one mean-value k-point, away from Γ, VASP relaxed 14 defect structures with PBEsol, and then, with r²SCAN+rVV10, the best at each charge that the defect held. A relaxation stops, often at its first step in the second functional, once it is predicted to gain under 4 meV more in the first or 8 meV in the second, and that gain is counted. One that runs out of steps may have up to 50 meV left. The size correction (after Kumagai and Oba) uses a static permittivity of 15.1 to 19.4 by axis.", "This La has no valence electron left to give once the defect's charge is −1, so at +1 the further holes are on the host's atoms. Only the nearest neighbours are listed, so longer bonds may be left out.", "The remaining notes are on the crystal's structure and ground state.", "The gap in r²SCAN+rVV10 is typically 20 to 30% too narrow, by our tests."], "caution": "Some of these results are doubtful; see the notes after them.", "structure": {"cell": {"a": 6.658, "b": 6.712, "c": 8.517, "beta": 107.42}, "sites": [["La", "2a", 0.2355, 0, 0.0554], ["In", "2a", 0.2801, 0.0933, 0.5676], ["Ge", "2a", 0.2111, 0.5316, 0.8064], ["S", "2a", 0.0244, 0.2744, 0.2364], ["S", "2a", 0.0147, 0.2599, 0.7778], ["S", "2a", 0.4046, 0.5675, 0.0688], ["S", "2a", 0.4103, 0.5181, 0.6423]], "relaxed_in": "r²SCAN+rVV10", "starting_structure": "a calculated one from the Open Quantum Materials Database"}, "values": {"stable_charges": null, "transition_levels": null, "formation_energy_with_fermi_level_at_valence_band_top_eV": null, "formation_energy_with_fermi_level_in_mid_gap_eV": null}, "ground_state": {"method": "r²SCAN+rVV10", "program": "our DFT code", "energy_above_hull_meV_per_atom": 126, "magnetic_order": "none"}, "notes_on_the_results": {"notes": ["The band edges are HSE06's, by our DFT code, 2.2 eV apart. Aligned by the mean electrostatic potential, HSE06's valence-band top lies 0.21 eV below r²SCAN+rVV10's, and its conduction-band bottom 0.23 eV above r²SCAN+rVV10's, whose gap is 1.73 eV with the supercell's settings. Unless it is said below, a deep level stays put while those edges move, so its depth changes by that edge's shift.", "The defect's levels aren't settled, since at a charge of +3 and +2 the whole cell rearranged. Started from the same rearrangement, the perfect supercell gains nothing that matters in PBEsol, so the rearrangement is the defect's own, and reaches too far for this cell.", "The study goes on without counting those runs of the defect, so none of the numbers below is settled. That leaves no calculated state at a charge of +3 and +2, though one there may be stable. It may lie far lower, so any formation energy below may be far too high, and any charge beyond those that were calculated is a guess. As the Fermi level rises through the gap, the defect's charge goes from +1 to −1. (+1/−1) lies 0.94 eV above the valence-band top and 1.23 eV below the conduction-band bottom. It takes more than one electron at once (negative U), and there the charge 0 lies 0.20 eV higher with its hole self-trapped (and its self-interaction taken out). A missing state could only deepen the acceptor level.", "At a charge of −1, it has 5 S at 2.72 to 3.15 Å, where Ge had 4 S at 2.20 to 2.23 Å, and lies 1.7 Å off the site, and one S atom has moved 1.0 Å away from the defect's site. At a charge of +1, it has 6 S at 2.72 to 3.24 Å, where Ge had 4 S at 2.20 to 2.23 Å, and lies 1.7 Å off the site, and 2 S atoms have moved 0.9 to 1.2 Å off their sites.", "Formation energy, not settled: 2.13 eV with the Fermi level in mid-gap (1.33 eV at the valence-band top and 1.05 eV at the conduction-band bottom), under the conditions of growth that favour the defect most, with chemical potentials, counted from the elements at 0 K, of −5.63 eV for La and 0.00 eV for Ge, in equilibrium with elemental Ge, solid In₂S₃ from the Materials Project, solid InGeS₃ from our own calculations and solid La₉InGe₃S₂₁ (structure by analogy). These energies put the crystal 126 meV per atom above its competing phases of other formulas, so it is taken as level with them, which narrows the chemical potentials' range or fixes them.", "At a charge of 0 the defect can capture an electron from the conduction-band bottom, which frees 1.42 eV. Its luminescence isn't settled, since its levels aren't, so these numbers are only for information. The atoms then move, by 7.4 amu^½ Å in mass-weighted distance, and give 0.64 eV to phonons, so the emission peaks at 0.78 eV. Of that relaxation, 0.15 eV is the correction for the cell's size, mostly for the ions' polarisation beyond it. The motion and its forces are only those within the cell. By the forces that set off that motion, the phonons' mean energy is 23 meV, and so the Huang–Rhys factor is 28. That makes the band 0.28 eV wide at half its height in the cold, and 0.44 eV at 300 K. The two states' parabolas cross 0.24 eV up, which is the classical barrier to capture without light. Any error in HSE06's gap passes into these energies. This capture is at the level (0/−1), 0.75 eV above the valence-band top and 1.42 eV below the conduction-band bottom. That isn't among the levels above, since the state at a charge of 0 misses being stable by 0.20 eV where it comes nearest. In that state the hole traps itself. 44% of its orbital is on one In, with 25% in all on three S nearby. The In's bond to S, of 2.77 Å, shortens by 0.21 Å.", "At a charge of +3 and +2 at least one starting structure didn't settle, or rearranged the whole cell, and is left out. Where La has a partly filled d or f shell, its levels are less sure, since r²SCAN misplaces such a shell. Much of the conduction-band bottom lies on La, whose 4f levels r²SCAN+rVV10 misplaces, so the defect's levels are less sure than usual.", "These further numbers aren't settled. States at a charge of +3 and +2 aren't counted, since the whole cell rearranged. If they are counted, then by r²SCAN+rVV10's own states, at +3, +2, +1, 0 and −1, without the trapped one, (+3/−1) lies 0.97 eV above the valence-band top, and the uncounted state at a charge of +2 misses being stable by 0.21 eV.", "The remaining notes are on the crystal's structure and ground state.", "The crystal's relaxation moved far from the starting structure."], "on_the_method": {"known_error": "This sort of defect wasn't checked systematically, but donors' levels deeper than 0.1 eV were 0.4 eV from measured ones on average, and anion vacancies' 0.6 eV; formation energies were 0.5 eV off for Schottky and Frenkel pairs, nearly all in halides, and a like calculation of neutral oxygen vacancies was 0.8 eV off."}}, "run_times": {"this_property": ["Our DFT code, r²SCAN single point (14 atoms, 24 k-points): 12 s on 4 vCPUs (AMD EPYC).", "Our DFT code, r²SCAN single point (14 atoms, 120 k-points): 12 s on 16 vCPUs (AMD EPYC).", "Our DFT code, r²SCAN single point with band energies, 2 runs (14 atoms, 24 k-points): 17 s (bands at 74 k-points) and 19 s (bands at 85 k-points) on 16 vCPUs (AMD EPYC).", "Our DFT code, r²SCAN single point with band energies (14 atoms, 60 k-points, bands at 4 k-points): 20 s on 4 vCPUs (AMD EPYC).", "Our DFT code, HSE06 single point with band energies (14 atoms, 24 k-points, bands at 4 k-points): 2.7 min on 16 vCPUs (AMD EPYC).", "Our DFT code, r²SCAN DFPT Γ-point phonons, permittivity and Born charges with their ground state (14 atoms, 48 k-points, further k-points of its own for the field's response): 83 s on 16 vCPUs (AMD EPYC).", "pydefect, finite-size charge corrections, 20 runs: 2 to 5 s each on 4 vCPUs, summing to 51 s.", "Its runs, timed or not, include those on the perfect crystal, and any on an element, but not those behind its hull of competing phases."]}}